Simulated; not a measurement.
{"material": "amorphous SiO₂/largely crystalline HfO₂ with an oxide layer of Al", "family": "dipole layers between amorphous silica and largely crystalline hafnia", "design": {"dopant": "Al", "codopant": null, "share": 50}, "added_cations_1e14_per_cm2": {"Al": 7.26}, "method": "Learned potentials made this structure. NEP89 quenched the two films, and PET-MAD relaxed them, and then, with every mass set to 25 u, melted the middle of the stack at 5000 K, held it at 3200 K for 4.5 ps, cooled it to 1400 K in 9 ps and then to 100 K, and relaxed it. r²SCAN at 500 eV (PAW, Γ point, dipole correction) then relaxed it for up to 12 steps, towards 0.12 eV/Å. Atoms tagged 0 stayed where the potentials put them, and those tagged 2 moved as one body. The undoped stacks' and crystalline oxides' values were calculated beforehand in the DFT code, with the same PAW files. A threshold shift is the vacuum step of a blank, which is the same stack with a layer of HfO₂, less this stack's.", "check_against_measurements": "This method missed its check: for six elements, differences between mean shifts were 0.32 V off, where 0.25 was allowed and predicting no change gives 0.44. That supports a large change's direction, and not its size. The other quantities are unchecked. Measured with Al alone, in other stacks: +40 mV for each 10¹⁴/cm² (Suarez-Segovia et al., IEEE Electron Device Letters), and +0.12 V for 0.56 nm of its oxide (Zheng et al., IEEE Transactions on Electron Devices, 2022).", "limits": "There is no silicon channel, gate metal or fixed charge, and the layer was put at the interface by hand. The potentials have no explicit long-range electrostatics. PET-MAD's energies favour large dipoles more than r²SCAN's do, so it probably exaggerates differences between layers. The slab's free faces can set its gap. The melt's height is fixed by an assumed volume for each oxide, which the added thickness mostly repeats.", "note": "This is one small glass. Its step scatters from glass to glass by 0.6 to 1.2 V, depending on the layer, so only the mean of many is a prediction. A state's shares are as the DFT code divides it among the atoms, and another division would give other shares.", "zero_of_the_shifts": "The blank only adds HfO₂ to HfO₂, which should shift nothing, yet its vacuum step lies 0.26 ± 0.05 V from that of the stack with no layer, for an unknown cause. So the zero of these shifts is unsure by about that much, and those from the blank were mostly more negative than the measured ones.", "threshold_shift_of_all_cells_V": {"mean": 0.183, "standard_error": 0.08, "cells": 128, "mean_from_the_stack_with_no_layer": 0.448}, "r2SCAN": {"vacuum_step_hafnia_less_silica_eV": 0.216, "slab_gap_eV": 3.639, "highest_filled_state_shares": {"O": 0.96, "Si": 0.0, "Hf": 0.04, "Al": 0.0}, "lowest_empty_state_shares": {"O": 0.66, "Si": 0.18, "Hf": 0.05, "Al": 0.11}, "threshold_shift_V": -1.611, "largest_force_left_eV_per_angstrom": 0.116, "dopants": {"Al": {"effective_coordination_number": 4.01, "oxygen_bond_angstrom": 1.776, "share_of_its_oxygens_on_Si": 0.38, "share_of_its_oxygens_on_Hf": 0.5}}, "Si_O_Si_bridges": 42, "oxygens_on_one_Si": 12, "O_O_bonds": 0}, "structure_from_the_learned_potentials": {"cell_angstrom": [10.5, 10.5, 28.0], "elements": "O O Si O Si O O O O O Si Si O O O O O O O Si O O Si O O O O O Si O O O O Si O Si O Si O O Si O O O Si O O O Si O Si Si Si Si Si O O O O O O O O O Si Si Si Si O Si O Si O O O Hf O O O O O O O Hf Hf O O O O O Hf Hf O O O O O O Hf Hf O O Hf O Hf O O Hf Hf O Hf Hf O O Hf O Hf O O Hf O O O O O O Hf O Hf O O Hf O O O Hf O Hf Hf O O Hf Hf O Al O O Al O O Al O O O Al Al O Al Al O Al O O O", "tags": "11101100100001111100010011001010101110101001101101000000001100000111111121221212111222211121221111211111122112211222122221212222112211121122211211111111111111111111", "positions_angstrom": [[9.906, 4.185, 13.895], [10.319, 3.914, 9.107], [2.153, 0.535, 9.252], [2.556, 7.418, 8.473], [2.615, 4.21, 10.84], [4.881, 1.532, 12.241], [2.048, 0.667, 7.646], [3.734, 3.728, 5.712], [1.634, 9.551, 9.613], [0.396, 8.59, 7.428], [4.088, 7.032, 8.122], [5.14, 9.681, 6.593], [4.251, 5.845, 7.035], [1.079, 1.594, 9.864], [6.348, 8.757, 9.881], [7.601, 4.317, 12.388], [0.127, 7.39, 9.621], [0.655, 6.62, 12.026], [7.866, 5.01, 7.323], [4.957, 4.532, 6.396], [5.914, 10.472, 7.795], [8.094, 0.058, 9.261], [1.022, 4.642, 8.286], [4.654, 8.32, 7.332], [6.228, 1.76, 10.087], [9.454, 5.716, 17.045], [7.579, 8.41, 7.624], [7.849, 2.363, 8.062], [8.318, 3.798, 13.773], [9.134, 9.117, 5.551], [8.986, 8.102, 11.672], [1.551, 3.405, 7.374], [7.082, 4.335, 9.716], [1.189, 8.236, 8.776], [2.856, 7.302, 13.724], [9.956, 6.982, 11.03], [4.49, 8.074, 11.596], [7.139, 3.821, 8.142], [1.038, 3.582, 11.418], [9.204, 5.132, 5.18], [0.045, 2.773, 10.23], [6.347, 9.361, 5.518], [3.873, 10.435, 5.92], [2.14, 4.949, 9.456], [6.34, 5.821, 15.133], [7.524, 7.031, 5.437], [6.627, 6.517, 11.33], [3.78, 3.144, 10.453], [2.306, 0.413, 6.062], [3.655, 0.708, 9.909], [7.704, 5.474, 5.774], [7.001, 9.549, 8.618], [0.225, 5.644, 5.568], [2.143, 3.384, 5.832], [7.676, 8.526, 5.998], [5.615, 3.677, 7.613], [6.231, 4.824, 5.368], [2.024, 1.841, 5.329], [4.894, 6.605, 9.431], [9.041, 2.182, 10.502], [0.423, 7.21, 5.112], [0.58, 5.734, 7.161], [1.295, 9.807, 5.396], [1.266, 4.502, 5.003], [0.193, 8.676, 5.836], [5.57, 7.519, 10.572], [7.563, 5.177, 11.018], [7.785, 1.622, 9.544], [9.058, 5.675, 10.726], [4.675, 1.788, 10.648], [6.247, 9.802, 12.823], [5.307, 0.48, 13.418], [9.154, 6.882, 21.162], [3.792, 10.247, 13.658], [7.404, 9.635, 22.936], [5.657, 8.346, 22.556], [0.515, 8.21, 19.167], [2.159, 4.362, 20.972], [3.267, 2.975, 18.667], [3.908, 1.952, 22.995], [0.539, 1.044, 19.391], [3.142, 8.521, 18.602], [8.222, 2.502, 16.597], [9.16, 3.103, 22.56], [0.406, 0.518, 21.462], [5.662, 4.354, 20.976], [0.41, 1.952, 22.989], [6.364, 5.929, 16.798], [7.437, 8.095, 19.211], [6.286, 3.451, 18.235], [9.155, 8.347, 22.555], [9.268, 7.088, 18.788], [3.902, 9.636, 22.93], [7.406, 7.194, 22.983], [3.78, 0.413, 19.426], [1.751, 9.279, 12.623], [0.226, 10.321, 17.3], [1.854, 5.009, 17.363], [7.406, 5.763, 21.456], [7.237, 9.655, 17.892], [0.466, 5.676, 19.35], [5.621, 0.577, 17.758], [5.86, 6.787, 18.622], [8.839, 9.514, 14.156], [2.104, 6.78, 18.616], [3.903, 7.196, 22.982], [3.906, 4.392, 22.928], [1.652, 9.868, 18.881], [0.622, 5.829, 15.898], [0.402, 9.638, 22.927], [3.904, 5.765, 21.456], [7.66, 8.461, 13.101], [7.616, 5.68, 19.157], [7.41, 1.95, 22.997], [3.907, 0.518, 21.468], [0.408, 4.393, 22.924], [7.962, 4.263, 17.53], [5.66, 9.605, 20.978], [2.157, 6.885, 21.158], [5.66, 3.1, 22.563], [2.159, 1.632, 21.174], [8.847, 8.304, 17.203], [5.656, 6.879, 21.166], [0.914, 2.348, 16.993], [2.154, 9.608, 20.972], [9.158, 4.357, 20.973], [2.159, 3.104, 22.558], [5.659, 1.629, 21.181], [5.019, 2.179, 18.933], [7.946, 0.588, 19.094], [9.157, 1.633, 21.176], [7.408, 0.515, 21.469], [4.027, 6.091, 19.2], [0.074, 7.458, 14.632], [7.483, 4.594, 15.004], [2.155, 8.348, 22.552], [1.045, 10.399, 14.967], [9.441, 1.441, 18.009], [0.405, 5.767, 21.451], [7.411, 4.391, 22.931], [9.15, 9.608, 20.976], [9.944, 9.142, 15.734], [1.363, 3.546, 18.618], [0.407, 7.197, 22.978], [3.356, 5.586, 13.732], [8.175, 2.218, 13.911], [1.856, 4.841, 14.411], [1.97, 0.319, 13.545], [3.158, 5.012, 12.087], [1.709, 2.011, 13.47], [4.263, 9.864, 17.989], [5.494, 8.542, 17.619], [6.954, 7.126, 14.385], [5.924, 1.03, 14.782], [1.141, 7.69, 13.261], [1.01, 3.598, 13.385], [4.892, 5.449, 14.54], [7.563, 1.409, 15.331], [3.474, 8.686, 12.802], [2.835, 0.06, 17.135], [1.483, 0.813, 16.401], [9.588, 3.365, 18.532], [8.309, 0.108, 16.372], [1.309, 7.403, 16.818]]}, "structure_after_r2SCAN": {"cell_angstrom": [10.5, 10.5, 28.0], "elements": "O O Si O Si O O O O O Si Si O O O O O O O Si O O Si O O O O O Si O O O O Si O Si O Si O O Si O O O Si O O O Si O Si Si Si Si Si O O O O O O O O O Si Si Si Si O Si O Si O O O Hf O O O O O O O Hf Hf O O O O O Hf Hf O O O O O O Hf Hf O O Hf O Hf O O Hf Hf O Hf Hf O O Hf O Hf O O Hf O O O O O O Hf O Hf O O Hf O O O Hf O Hf Hf O O Hf Hf O Al O O Al O O Al O O O Al Al O Al Al O Al O O O", "tags": "11101100100001111100010011001010101110101001101101000000001100000111111121221212111222211121221111211111122112211222122221212222112211121122211211111111111111111111", "positions_angstrom": [[9.815, 4.064, 13.835], [10.31, 3.902, 9.076], [2.139, 0.528, 9.246], [2.556, 7.418, 8.473], [2.598, 4.19, 10.813], [4.83, 1.499, 12.193], [2.048, 0.667, 7.646], [3.734, 3.728, 5.712], [1.614, 9.55, 9.611], [0.396, 8.59, 7.428], [4.088, 7.032, 8.122], [5.14, 9.681, 6.593], [4.251, 5.845, 7.035], [1.063, 1.587, 9.837], [6.333, 8.758, 9.873], [7.558, 4.285, 12.319], [0.125, 7.365, 9.585], [0.609, 6.536, 11.969], [7.866, 5.01, 7.323], [4.957, 4.532, 6.396], [5.914, 10.472, 7.795], [8.093, 0.058, 9.252], [1.022, 4.642, 8.286], [4.654, 8.32, 7.332], [6.211, 1.752, 10.062], [9.3, 5.618, 16.935], [7.579, 8.41, 7.624], [7.849, 2.363, 8.062], [8.219, 3.709, 13.706], [9.134, 9.117, 5.551], [8.972, 8.083, 11.621], [1.551, 3.405, 7.374], [7.03, 4.338, 9.697], [1.189, 8.236, 8.776], [2.77, 7.241, 13.677], [9.926, 6.956, 10.981], [4.398, 8.033, 11.518], [7.139, 3.821, 8.142], [1.02, 3.572, 11.376], [9.204, 5.132, 5.18], [0.032, 2.768, 10.205], [6.347, 9.361, 5.518], [3.873, 10.435, 5.92], [2.138, 4.95, 9.437], [6.261, 5.748, 15.059], [7.524, 7.031, 5.437], [6.607, 6.533, 11.325], [3.756, 3.123, 10.397], [2.306, 0.413, 6.062], [3.646, 0.686, 9.873], [7.704, 5.474, 5.774], [7.001, 9.549, 8.618], [0.225, 5.644, 5.568], [2.143, 3.384, 5.832], [7.676, 8.526, 5.998], [5.615, 3.677, 7.613], [6.231, 4.824, 5.368], [2.024, 1.841, 5.329], [4.922, 6.585, 9.398], [9.028, 2.184, 10.488], [0.423, 7.21, 5.112], [0.58, 5.734, 7.161], [1.295, 9.807, 5.396], [1.266, 4.502, 5.003], [0.193, 8.676, 5.836], [5.541, 7.516, 10.552], [7.526, 5.179, 10.988], [7.773, 1.619, 9.542], [9.006, 5.671, 10.645], [4.653, 1.774, 10.613], [6.146, 9.728, 12.745], [5.209, 0.407, 13.349], [8.973, 6.752, 21.019], [3.689, 10.189, 13.553], [7.223, 9.505, 22.792], [5.476, 8.216, 22.413], [0.36, 8.117, 19.027], [1.978, 4.232, 20.829], [3.113, 2.833, 18.535], [3.727, 1.822, 22.851], [0.389, 0.96, 19.248], [2.978, 8.406, 18.439], [8.106, 2.417, 16.471], [8.98, 2.973, 22.417], [0.225, 0.388, 21.318], [5.481, 4.224, 20.832], [0.229, 1.822, 22.846], [6.254, 5.832, 16.708], [7.263, 7.988, 19.084], [6.163, 3.296, 18.119], [8.974, 8.217, 22.411], [9.11, 6.992, 18.692], [3.721, 9.506, 22.787], [7.225, 7.064, 22.839], [3.614, 0.274, 19.274], [1.655, 9.189, 12.546], [0.083, 10.231, 17.18], [1.683, 4.89, 17.262], [7.225, 5.633, 21.313], [7.072, 9.534, 17.763], [0.276, 5.582, 19.216], [5.462, 0.454, 17.612], [5.694, 6.688, 18.518], [8.694, 9.434, 14.076], [1.938, 6.67, 18.508], [3.722, 7.066, 22.839], [3.725, 4.261, 22.784], [1.52, 9.765, 18.751], [0.47, 5.709, 15.812], [0.221, 9.507, 22.783], [3.724, 5.635, 21.313], [7.564, 8.379, 13.009], [7.44, 5.569, 19.048], [7.229, 1.82, 22.854], [3.726, 0.388, 21.325], [0.227, 4.263, 22.78], [7.828, 4.156, 17.445], [5.479, 9.475, 20.834], [1.976, 6.754, 21.015], [5.48, 2.97, 22.419], [1.978, 1.502, 21.03], [8.702, 8.203, 17.1], [5.475, 6.748, 21.022], [0.758, 2.255, 16.856], [1.973, 9.478, 20.829], [8.978, 4.227, 20.829], [1.978, 2.974, 22.415], [5.478, 1.499, 21.037], [4.872, 2.041, 18.8], [7.756, 0.468, 18.971], [8.976, 1.503, 21.033], [7.227, 0.385, 21.326], [3.851, 5.981, 19.067], [-0.07, 7.359, 14.527], [7.383, 4.512, 14.911], [1.974, 8.218, 22.408], [0.887, 10.316, 14.844], [9.274, 1.323, 17.914], [0.224, 5.637, 21.307], [7.23, 4.261, 22.787], [8.969, 9.478, 20.832], [9.807, 9.039, 15.655], [1.21, 3.406, 18.509], [0.226, 7.067, 22.835], [3.274, 5.528, 13.692], [8.038, 2.13, 13.801], [1.771, 4.76, 14.319], [1.853, 0.231, 13.457], [3.167, 4.999, 12.031], [1.614, 1.923, 13.357], [4.106, 9.748, 17.827], [5.33, 8.422, 17.472], [6.888, 7.052, 14.312], [5.805, 0.954, 14.714], [1.05, 7.616, 13.215], [0.925, 3.508, 13.339], [4.815, 5.392, 14.456], [7.451, 1.316, 15.235], [3.374, 8.612, 12.74], [2.684, -0.053, 16.969], [1.326, 0.723, 16.284], [9.44, 3.238, 18.438], [8.175, 0.011, 16.275], [1.163, 7.286, 16.695]]}, "run_times": ["melt and quench of 2 cells with the learned potential PET-MAD, 64 runs (164 atoms): 2,243 to 5,578 s each on 4 vCPUs (AMD EPYC, Intel Xeon).", "r²SCAN relaxation, 128 runs (164 atoms): 92 to 671 s each on 16 vCPUs (AMD EPYC, Intel Xeon).", "HSE06 single point, 4 runs (164 atoms): 344 to 856 s each on 16 vCPUs (AMD EPYC, Intel Xeon)."]}